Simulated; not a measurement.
{"formula": "RbMg2Cl5", "space_group": "Cmcm", "property": "effective masses", "method": {"name": "r²SCAN+rVV10 without spin–orbit coupling or phonons, as the bare bands' conductivity masses, averaged over each edge's carriers at 300 K", "program": "The DFT code and BoltzTraP2 26.3.1", "known_error": "In our tests against HSE06 with spin–orbit coupling, r²SCAN's mean masses were 8% off for the electrons of 12 semiconductors and 13% off for the holes of nine, which were mostly too light."}, "notes": ["A carrier's mass is the harmonic mean over directions.", "The distance to the next band is the least at one k-point, among the states within 0.1 eV of the edge.", "Values are capped at 50 mₑ. A heavier mass is only rough, and the interpolation's noise can make it far too light.", "Coordinates of k are in the reciprocal axes of the conventional cell.", "The remaining notes are on the crystal's structure and ground state.", "The gap of a halide in r²SCAN+rVV10 is typically 25 to 35% too narrow, by our tests."], "values": {"electron_mass_mₑ": 0.43, "electron_masses_by_direction_mₑ": {"along a": 0.4, "along c": 0.42, "along b": 0.49}, "electron_density_of_states_mass_mₑ": 0.43, "effective_density_of_conduction_states_at_300_K_per_cm3": 7e+18, "conduction_bottom_at": "Γ", "distance_to_the_next_conduction_band_eV": 0.66, "hole_mass_mₑ": 1.7, "hole_masses_by_direction_mₑ": {"along c": 0.57, "along a": 27, "along b": "over 50"}, "hole_density_of_states_mass_mₑ": 5.4, "effective_density_of_valence_states_at_300_K_per_cm3": 3.1e+20, "valence_top_at": "zone-boundary point k = (0, 1, 0)", "distance_to_the_next_valence_band_eV": 0.24}, "structure": {"cell": {"a": 5.23, "b": 11.606, "c": 12.666}, "sites": [["Rb", "4c", 0, 0.0055, 0.25], ["Mg", "8f", 0, 0.3543, 0.0567], ["Cl", "4c", 0, 0.2904, 0.25], ["Cl", "8f", 0, 0.1633, 0.5345], ["Cl", "8f", 0, 0.4468, 0.6173]], "relaxed_in": "r²SCAN+rVV10", "starting_structure": "a calculated one from the Alexandria database"}, "ground_state": {"method": "r²SCAN+rVV10", "program": "dft", "energy_above_hull_meV_per_atom": 52, "magnetic_order": "none"}, "notes_on_the_results": {"notes": ["Holes, whose edge lies at the zone-boundary point k = (0, 1, 0): 0.57 mₑ along c, 27.1 along a and 51 along b, with a harmonic mean of 1.65. Their density-of-states mass, with all bands and valleys, is 5.38 mₑ. At the edge's own wavevector, the next band lies 0.54 eV lower. Among the states within 0.1 eV of the edge, that vertical distance falls to about 0.24 eV."]}, "run_times": {"this_property": ["r²SCAN+rVV10 single point with band energies, 6 runs (16 atoms, 24 k-points): from 7 s (bands at 35 k-points) to 45 s (bands at 190 k-points) on 16 vCPUs (Intel Xeon), summing to 2.3 min.", "BoltzTraP2, band interpolation and Boltzmann transport (16 atoms, 7 bands, 479 irreducible k-points): 9 s on 4 vCPUs (AMD EPYC).", "Together these used 37 vCPU-minutes."]}}